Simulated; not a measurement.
{"formula": "Ba2InGaS5", "space_group": "Cmc2_1", "property": "orbital make-up of the electronic states", "method": {"name": "r²SCAN+rVV10, with Löwdin's projections of the states", "program": "our DFT code", "known_error": "In our tests on 61 crystals, our DFT code and VASP agreed within 0.05 eV on a centre and 1 point on a share nine times in ten, but another choice of orbitals often changes a share by 10 to 60% of itself, and typically moves a centre by 0.1 eV, or by 0.3 for an early metal's d and 0.7 for a metal's p."}, "notes": ["Our DFT code projects the states on free atoms' orbitals, made orthogonal by Löwdin's method, and our own script averages over energy, so counts and shares are approximate.", "A shell's centre is the mean energy of the middle 80% of its filled states, over all its element's atoms, and its marks are the means around their 10% and 90% points. Its count includes its share of the bonds, so a formally empty shell has one too.", "Energies are from the valence-band top, and states are counted down to −17 eV. A shell may have gaps between its marks, so its centre is a mean and needn't be a level. Weight in a distant band can pull a mark far out, and the centre too.", "The shares of the highest filled and the lowest empty state are means over any states that are degenerate with them. Those within 0.3 eV can differ, since a flatter band nearby can outweigh that state.", "The rest of the states lies in shells that aren't named, such as most elements' outer s, or in no orbital, as between the atoms. Most metals' empty p shells aren't projected on, so their neighbours' counts and shares take in part of that weight.", "The empty d shell of Ba is projected on for the shares, and not for the counts.", "The d shell of Ba is wide enough to take in part of the neighbours' states, so its weight in the filled states can be too high.", "These states are calculated without spin–orbit coupling, which would split Ba 5p and In 5p.", "The remaining notes are on the crystal's structure and ground state.", "The gap in r²SCAN+rVV10 is typically 20 to 30% too narrow, by our tests."], "structure": {"cell": {"a": 3.963, "b": 18.193, "c": 12.611}, "sites": [["Ba", "4a", 0, 0.1166, 0], ["Ba", "4a", 0, 0.1289, 0.3721], ["In", "4a", 0, 0.215, 0.659], ["Ga", "4a", 0, 0.4383, 0.2477], ["S", "4a", 0, 0.052, 0.6467], ["S", "4a", 0, 0.2899, 0.0249], ["S", "4a", 0, 0.3157, 0.3016], ["S", "4a", 0, 0.3512, 0.6839], ["S", "4a", 0, 0.4989, 0.4009]], "relaxed_in": "r²SCAN+rVV10", "starting_structure": "a calculated one from the Alexandria database"}, "values": {"filled_shells": {"Ba 5p": {"electrons_per_atom": 6.0, "centre_eV": -11.63, "lower_mark_eV": -12.6, "upper_mark_eV": -10.4}, "In 5s": {"electrons_per_atom": 0.9, "centre_eV": -5.56, "lower_mark_eV": -12.1, "upper_mark_eV": -3.8}, "In 5p": {"electrons_per_atom": 1.6, "centre_eV": null, "lower_mark_eV": null, "upper_mark_eV": -1.6}, "Ga 4s": {"electrons_per_atom": 1.0, "centre_eV": -7.13, "lower_mark_eV": -13.1, "upper_mark_eV": -4.6}, "Ga 4p": {"electrons_per_atom": 1.7, "centre_eV": null, "lower_mark_eV": null, "upper_mark_eV": -1.8}, "S 3p": {"electrons_per_atom": 5.0, "centre_eV": -1.6, "lower_mark_eV": -4.2, "upper_mark_eV": -0.5}}, "shares_within_0.3_eV_of_the_valence_band_top_percent": {"S 3p": 92, "Ba 5d": 4, "the rest": 3}, "shares_within_0.3_eV_of_the_conduction_band_bottom_percent": {"Ga 4s": 23, "S 3p": 22, "In 5s": 19, "Ga 4p": 13, "Ba 5d": 9, "In 5p": 2, "the rest": 12}, "shares_of_the_highest_filled_state_percent": {"S 3p": 94, "Ba 5d": 3, "the rest": 3}, "shares_of_the_lowest_empty_state_percent": {"Ga 4s": 31, "S 3p": 22, "Ga 4p": 16, "In 5s": 11, "Ba 5d": 8, "In 5p": 2, "the rest": 12}}, "ground_state": {"method": "r²SCAN+rVV10", "program": "our DFT code", "energy_above_hull_meV_per_atom": 29, "magnetic_order": "none"}, "notes_on_the_results": {"notes": ["Part of In 5p lies far down, among the s bands, which pull its lower mark down to −12.6 eV, and can pull its centre too, which comes out at −5.65 eV, so neither is given as a value.", "Part of Ga 4p lies far down, among the s bands, which pull its lower mark down to −12.5 eV, and can pull its centre too, which comes out at −5.91 eV, so neither is given as a value.", "The highest energy at which Ba 5p holds most of the states is −11.27 eV, with no empty range between that and the next filled states."]}, "run_times": {"this_property": ["Our DFT code, r²SCAN+rVV10 single point with density of states, 2 runs (18 atoms, 147 k-points, 980-point k-mesh for the density of states): 1.8 to 2.0 min each on 16 vCPUs (AMD EPYC).", "Of these, the runs added for the analysis of the shells (methods run: r²SCAN+rVV10) used 33 vCPU-minutes.", "Of these, the runs added for the analysis of the band edges (methods run: r²SCAN+rVV10) used 29 vCPU-minutes.", "A calculation may also rest on runs that weren't added for it."]}}